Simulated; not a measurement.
{"formula": "NaYb2TaO6", "space_group": "Pmn2_1", "property": "Bader charges", "method": {"name": "r²SCAN, with Bader's analysis of the density", "program": "our DFT code", "known_error": "In our tests on over 100 crystals, our DFT code's and VASP's mean charges of an element differed by 0.01 e in the median, and by about 0.3 e at most, in perchlorates, where our DFT code's match a calculation with all the electrons."}, "notes": ["A Bader charge is not an oxidation state: in a salt it's usually smaller, and in an alloy it also counts how the atoms share the space.", "Our own script averages the atoms' charges, and gives any maximum of the density on a bond between two like atoms of a non-metal or metalloid to those atoms.", "The values leave out spin–orbit coupling.", "The remaining notes are on the crystal's structure and ground state.", "r²SCAN binds trivalent Yb too weakly, by about 0.6 eV for each Yb atom beyond its usual error, and divalent YbCl₂ by 0.4, in our tests against measurement. It also puts Yb's filled 4f levels too high, which narrows the gap of a compound of divalent Yb or closes it.", "Beside the open 4f shell of trivalent Ce, Eu or Yb, the gap in r²SCAN usually opens at the 4f levels, and was 4 to 8 times too narrow in our tests on five oxides.", "With spin–orbit coupling a gap in r²SCAN is usually too narrow, so it needn't be nearer the real one than the gap without.", "r²SCAN can choose the wrong magnetic order, or give one to a crystal that really has none."], "caution": "The crystal's structure or ground state is in some doubt; see the notes after the results.", "values": {"mean_charges_e": {"Na": 0.88, "Yb": 2.17, "Ta": 3.01, "O": -1.37}, "mean_basin_volumes_Å3": {"Na": 8.7, "Yb": 12.7, "Ta": 9.0, "O": 15.3}}, "structure": {"cell": {"a": 8.877, "b": 5.464, "c": 5.562}, "sites": [["Na", "2a", 0, 0.1714, 0], ["Yb", "4b", 0.2036, 0.2575, 0.4679], ["Ta", "2a", 0, 0.7537, 0.46], ["O", "2a", 0, 0.0713, 0.629], ["O", "2a", 0, 0.4437, 0.2856], ["O", "4b", 0.1576, 0.9129, 0.2469], ["O", "4b", 0.1616, 0.607, 0.6634]], "relaxed_in": "r²SCAN", "starting_structure": "a guess, made by putting other elements into another crystal's structure, and relaxing or resizing it with learned potentials"}, "ground_state": {"method": "r²SCAN", "program": "our DFT code", "energy_above_hull_meV_per_atom": 38, "magnetic_order": "ferromagnetic", "kind_of_order_is_decided_in_this_method": false}, "notes_on_the_results": {"notes": ["The remaining notes are on the crystal's structure and ground state.", "The crystal's relaxation moved far from the starting structure.", "The crystal's relaxation began in space group P2_1/c with 20 atoms in the primitive cell, and didn't keep that symmetry.", "The magnetic order is undecided, since the lowest states are too close to rank with confidence.", "The gap depends on the order: in r²SCAN and on the same k-points, another state, with opposed spins and no net moment, has a gap that is 0.16 eV wider."]}, "run_times": {"this_property": ["Our DFT code, r²SCAN single point with Bader charges (20 atoms, 160 k-points, spin-polarised): 8.1 min on 16 vCPUs (Intel Xeon)."]}}